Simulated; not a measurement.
{"formula": "RuNbO4", "space_group": "I4_1md", "property": "optical response and colour of a metal", "method": {"name": "r²SCAN", "program": "dft", "known_error": "In our tests on 21 metals, its reflectance near 633 nm missed the measured one by 4 percentage points in the median, but by 19 to 28 in copper, TiN and AuAl₂, and in an earlier test by 38 in VN."}, "notes": ["The spectrum is that of independent particles, without local fields or spin–orbit coupling. The free electrons' damping isn't calculated, but taken as 0.1 eV. The transitions between bands are smeared by 0.1 eV, and their lifetimes, which would smooth peaks and dips, are left out.", "A reflectance is a flat surface's at normal incidence, and the colour is that of its mirror reflection in daylight. They and ε are means over polarisations. The film is free-standing and has that mean ε, and the sunlight is AM1.5G. The sphere is far smaller than the wavelength, and a value for a range is a mean over photon energy.", "These are the figures of the magnetic order that is given, and can change much with that order. The plasma energy and colour can be far off if the moments are false.", "The remaining notes are on the crystal's structure and ground state.", "Without a U, r²SCAN can turn an insulating oxide or halide with moments into a metal.", "r²SCAN can give a metal moments that are too large, or that the real one lacks, and can choose the wrong order."], "caution": "Some of these results are doubtful; see the notes after them.", "values": {"unscreened_plasma_energy_of_free_electrons_eV": null, "polarisation_of_plasmon_and_onset": "none, as they are those of the mean ε", "lowest_plasmon_eV": null, "interband_onset_eV": null, "reflectance_percent": {"450 nm": 31, "550 nm": 29, "633 nm": 31, "650 nm": 31}, "permittivity_at_633_nm": {"ε1": 11, "ε2": 4.8}, "interband_ε2": {"0.5 eV": 11, "0.75 eV": 11, "1 eV": 10, "1.25 eV": 4.0, "1.5 eV": 1.5, "2 eV": 5.1, "3 eV": 7.2, "5 eV": 5.7}, "colour_CIELAB": {"L*": 62, "a*": 2, "b*": -1, "C*": 2}, "sunlight_absorbed_by_an_opaque_piece_percent": 70, "daylight_through_a_10_nm_film_percent": 54, "width_of_hyperbolic_range_eV": 0.0, "absorption_of_a_small_sphere_in_water_um2_per_um3": {"400 to 700 nm": 8.1, "700 to 1350 nm": 5.4}, "mean_interband_ε2_from_800_to_2500_nm": 7.6}, "structure": {"cell": {"a": 6.793, "c": 5.811}, "sites": [["Ru", "4a", 0, 0, 0], ["Nb", "4a", 0, 0, 0.4724], ["O", "8b", 0, 0.2008, 0.7389], ["O", "8b", 0, 0.2126, 0.2523]], "relaxed_in": "r²SCAN", "starting_structure": "a calculated one from the Alexandria database"}, "ground_state": {"method": "r²SCAN", "program": "dft", "energy_above_hull_meV_per_atom": 18, "magnetic_order": "ferromagnetic"}, "notes_on_the_results": {"notes": ["In this method it is a semimetal, whose few free carriers depend on how the Fermi level is smeared. Their plasma energy comes out about 0.9 eV (1.1 across c and 0.5 along c), which is too rough to count as a value, and the plasmon gets none either.", "Up to 8 eV, the mean ε₂ of the transitions between bands has local peaks of 9.1 at 3.4 eV and 7.4 at 7.4 eV. It is already over 1 at 0.3 eV, the lowest energy that is looked at, so no onset is given.", "At 633 nm, depending on the polarisation, it reflects 32% across c and 30% along c, a contrast of 2 points.", "Between 0.5 and 5 eV, a small sphere of it in water absorbs with its most prominent peak at 4.22 eV, where its cross-section for each volume is 39 μm² per μm³ and ε is −0.73 + 4.6i for the polarisation that absorbs most. The sphere's plasmon needs ε₁ near −3.5 and a small ε₂.", "From 3.77 eV to 4.29 eV, ε₁ is negative for one polarisation and positive for another, and that is the widest of several such stretches. But to count as hyperbolic it has to be larger in size than ε₂ in both, and no such range is 0.05 eV wide. Within that stretch it comes nearest at 4.08 eV, where ε is 5.0 + 5.3i across c and −1.6 + 6.7i along c.", "The remaining notes are on the crystal's structure and ground state.", "The ground state leaves out spin–orbit coupling, which is strong on Ru, and can change or remove the moments, and with them the order and any gap."]}, "run_times": {"this_property": ["r²SCAN single point with independent-particle optics (12 atoms, 768 k-points, 65 empty bands, spin-polarised): 18 min on 16 vCPUs (AMD EPYC)."]}}